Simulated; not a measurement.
{"formula": "PbCuAsS3", "space_group": "Pmn2_1", "property": "relaxed structure and ground state", "method": {"name": "RPBE", "program": "dft", "in_general": "The crystal is relaxed with density functional theory in a plane-wave PAW code, using RPBE, a GGA functional, with spin. DFT starts from a learned potential's guess (PET-MAD or PET-OMat) where that lies near the starting structure, and from the starting structure too where the guess goes far. A few collinear magnetic orders are tried wherever a moment survives, and the relaxation keeps the starting symmetry unless such an order lowers it. All this is at 0 K, for perfectly ordered crystals, without zero-point energy, spin–orbit coupling, a Hubbard U or long-range dispersion forces.", "caveats": ["Spin–orbit coupling, which is left out, may narrow or close this gap. In our tests on 186 insulators with lead, pooled over methods from PBE and r²SCAN to hybrids and G₀W₀, it took 0.3 eV off the gap in the median, and up to 1.4."]}, "values": {"volume_Å3_per_atom": 25.75, "density_g_per_cm3": 4.75, "formation_energy_eV_per_atom": -0.276, "band_gap_eV": 0.87, "least_direct_gap_eV": 0.9, "magnetic_order": "none"}, "structure": {"cell": {"a": 7.764, "b": 8.475, "c": 9.39}, "sites": [["Pb", "2a", 0, 0.0272, 0], ["Pb", "2a", 0, 0.4213, 0.3165], ["Cu", "4b", 0.2359, 0.2259, 0.7253], ["As", "2a", 0, -0.0024, 0.4627], ["As", "2a", 0, 0.5658, 0.8807], ["S", "2a", 0, 0.2402, 0.5754], ["S", "2a", 0, 0.7094, 0.0962], ["S", "4b", 0.2234, 0.0365, 0.3041], ["S", "4b", 0.2247, 0.3944, 0.9247]], "relaxed_in": "RPBE", "starting_structure": "a measured one from the Crystallography Open Database", "before_relaxation": {"space_group": "Pmn2_1", "cell": {"a": 7.634, "b": 8.076, "c": 8.737}, "sites": [["Pb", "2a", 0, 0.0537, 0], ["Pb", "2a", 0, 0.421, 0.3134], ["Cu", "4b", 0.2411, 0.2257, 0.7348], ["As", "2a", 0, 0.0041, 0.4646], ["As", "2a", 0, 0.5632, 0.8809], ["S", "2a", 0, 0.2515, 0.5863], ["S", "2a", 0, 0.722, 0.0997], ["S", "4b", 0.2247, 0.0587, 0.3013], ["S", "4b", 0.2294, 0.3958, 0.9507]]}}, "measured": ["Measured at an unlisted temperature: a = 7.634 Å, b = 8.076 Å and c = 8.737 Å (Edenharter et al., Zeitschrift für Kristallographie 131, 397, 1970; COD 9008199). The relaxed volume is 14.7% larger. In the measured cell, the relaxed fractional coordinates put every atom within 0.23 Å of its measured place."], "notes_on_the_results": {"notes": ["Relaxed PbCuAsS₃: space group Pmn2_1, 24 atoms in the primitive cell, 25.75 Å³ per atom, 4.75 g/cm³", "Neighbours: Pb1 has 5 S (1 at 2.84, 2 at 2.88 and 2 at 3.34 Å) [2 more S at 3.64 Å]. Pb2 has 4 S (2 at 2.84, 1 at 2.88 and 1 at 3.20 Å) [PbS₄, all to one side, with angles of 79, 89, 98 and 163°; 2 more S at 3.70 Å]. Cu has 4 S at 2.31 to 2.44 Å [CuS₄ tetrahedron, angles 105 to 115°]. As1 and As2 have 3 S at 2.31 to 2.36 Å [AsS₃ trigonal pyramid]. S1 has 1 As at 2.31 Å, 2 Cu at 2.31 Å and 1 Pb at 2.88 Å. S2 has 1 As at 2.36 Å, 2 Cu at 2.44 Å and 2 Pb at 2.84 and 3.20 Å. S3 has 1 As at 2.31 Å, 1 Cu at 2.37 Å (As–S–Cu 100°) and 2 Pb at 2.88 and 3.34 Å. S4 has 1 As at 2.31 Å, 1 Cu at 2.36 Å (As–S–Cu 105°) and 1 Pb at 2.84 Å. The shortest Pb–Cu distance is 3.58 Å and Cu–Cu 3.66 Å.", "Formation energy: −0.276 eV per atom, from fcc Pb (space group Fm-3m), fcc Cu (space group Fm-3m), grey As (space group R-3m) and orthorhombic S₈ (space group Fddd).", "Magnetism: no moments survive from a start with parallel spins.", "Band gap (RPBE): 0.87 eV, indirect, from Γ to a point near k = (0, 0.27, 0). At their nearest, the two edges' k-points lie 0.20 Å⁻¹ apart. The least direct gap is 0.90 eV, at a point near k = (0, 0.2, 0). Spin–orbit coupling, which is left out, may narrow or close this gap. In our tests on 186 insulators with lead, pooled over methods from PBE and r²SCAN to hybrids and G₀W₀, it took 0.3 eV off the gap in the median, and up to 1.4. Here k is in the reciprocal axes of the conventional cell."]}, "run_times": {"this_calculation": ["The learned potential PET-MAD, first guess at the structure, which DFT may not use (24 atoms): 19 s on 4 vCPUs (AMD EPYC).", "RPBE single point, 3 runs (24 atoms): from 32 s (72 k-points) to 51 s (3×3×3 k-mesh, spin-polarised) on 4 vCPUs (AMD EPYC), summing to 2.0 min.", "RPBE relaxation (24 atoms, 36 k-points, 10 steps): 79 s on 16 vCPUs (AMD EPYC).", "RPBE single point with band energies (24 atoms, 54 k-points, bands at 73 k-points): 36 s on 16 vCPUs (AMD EPYC).", "RPBE single point with band energies (24 atoms, 54 k-points, bands at 12 k-points): 57 s on 4 vCPUs (AMD EPYC).", "Together these used 44 vCPU-minutes."]}}